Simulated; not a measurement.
{"formula": "Mg4WRh5", "space_group": "P4/mmm", "property": "relaxed structure and formation energy", "method": {"name": "r²SCAN", "program": "dft", "known_error": "On alloys and other crystals with few anions or none in our tests, it missed measured formation enthalpies by 0.05 eV per atom and volumes by 1.5% on average. Its competing phases and elements may have used any of our builds. Put on one zero, their energies agreed within 0.13 meV per atom in nine of ten, but about one magnetic run in fifty ended in another state."}, "notes": ["A learned potential took the relaxation's first steps, and DFT finished it. No distortion of lower symmetry was looked for, except any that an order of spins or orbitals brings, so the crystal may be unstable against one.", "The values with spin–orbit coupling rest on a further run, with no atom moved. All the others leave it out.", "The hull is built from a list of measured and predicted phases of these elements, in the same method. Most of those were relaxed by a learned potential and then loosely by DFT, which in a few left the potential's cell as it was.", "In our tests the cohesive energies of 22 transition metals missed by 0.4 eV per atom on average, and a compound carries its elements' errors in proportion.", "The states at the Fermi level are averaged over about 0.1 eV.", "A label such as Mg1 counts that element's sites, in the structure's order.", "The formation energy is relative to hcp Mg, bcc W and fcc Rh.", "Our list of phases has no other structure of this formula, so none was compared."], "values": {"formation_energy_eV_per_atom": -0.393, "energy_above_hull_meV_per_atom": 102, "cohesive_energy_eV_per_atom": 4.59, "band_gap_eV": 0.0, "states_at_fermi_level_per_eV_per_atom": 0.52, "unenhanced_sommerfeld_coefficient_mJ_per_K2_per_mol_of_atoms": 1.22, "density_g_per_cm3": 9.0, "volume_Å3_per_atom": 14.67, "magnetic_order": "none", "formation_energy_with_spin_orbit_eV_per_atom": -0.388, "band_gap_with_spin_orbit_eV": 0.0, "states_at_fermi_level_with_spin_orbit_per_eV_per_atom": 0.53, "dimensions_of_bonding": 3, "is_polar": false, "nearest_neighbours_Å": {"Mg–Rh": 2.63, "W–Rh": 2.68}, "neighbours": {"Mg1": "8 Rh (4 at 2.63 and 4 at 2.74 Å) and 5 Mg (4 at 3.03 and 1 at 3.11 Å)", "Mg2": "8 Rh (4 at 2.65 and 4 at 2.66 Å) and 6 Mg (4 at 3.03, 1 at 3.11 and 1 at 3.12 Å)", "W": "8 Rh at 2.68 Å and 4 W at 3.03 Å", "Rh1": "8 Mg at 2.65 Å and 6 Rh (4 at 3.03 and 2 at 3.14 Å)", "Rh2": "4 W at 2.68 Å, 4 Mg at 2.74 Å and 4 Rh at 3.03 Å", "Rh3": "8 Mg (4 at 2.63 and 4 at 2.66 Å) and 6 Rh (4 at 3.03, 1 at 3.14 and 1 at 3.23 Å)"}, "shortest_distances_of_other_pairs_Å": {"Mg–W": 3.31}, "lowest_mixture_of_other_formulas": [{"formula": "Mg5WRh6", "space_group": "Immm", "share_of_atoms": 0.96, "formation_energy_eV_per_atom": -0.507, "structure_is_by_analogy": true}, {"formula": "WRh2", "space_group": "Pnma", "share_of_atoms": 0.03, "formation_energy_eV_per_atom": -0.264, "structure_is_from": "Alexandria"}, {"formula": "W", "share_of_atoms": 0.01}], "energy_above_that_mixture_meV_per_atom": 102}, "structure": {"cell": {"a": 3.032, "c": 15.956}, "sites": [["Mg", "2g", 0, 0, 0.2076], ["Mg", "2g", 0, 0, 0.4022], ["W", "1a", 0, 0, 0], ["Rh", "1d", 0.5, 0.5, 0.5], ["Rh", "2h", 0.5, 0.5, 0.1008], ["Rh", "2h", 0.5, 0.5, 0.3033]], "relaxed_in": "r²SCAN", "before_relaxation": {"source": "a calculated one from the Alexandria database", "space_group": "P4/mmm", "cell": {"a": 3.068, "c": 16.007}, "sites": [["Mg", "2g", 0, 0, 0.2076], ["Mg", "2g", 0, 0, 0.4015], ["W", "1a", 0, 0, 0], ["Rh", "1d", 0.5, 0.5, 0.5], ["Rh", "2h", 0.5, 0.5, 0.101], ["Rh", "2h", 0.5, 0.5, 0.3025]]}}, "notes_on_the_results": {"notes": ["No lower state came from starting with parallel or opposed spins."]}, "run_times": {"relaxation_and_ground_state": ["The learned potential PET-MAD, first guess at the structure, which DFT may not use (10 atoms): 16 s on 4 vCPUs (AMD EPYC).", "r²SCAN single point, 6 runs (10 atoms): from 15 s (256 k-points, light settings) to 28 s (256 k-points, spin-polarised, light settings) on 4 vCPUs (Intel Xeon), summing to 2.5 min.", "r²SCAN single point, 4 runs (20 atoms, 128 k-points, spin-polarised, light settings): 10 to 21 s each on 16 vCPUs, summing to 64 s.", "r²SCAN relaxation (10 atoms, 288 k-points, 5 steps): 9 s on 16 vCPUs (Intel Xeon).", "r²SCAN single point with band energies (10 atoms, 324 k-points, bands at 162 k-points): 20 s on 16 vCPUs (Intel Xeon).", "r²SCAN single point with density of states (10 atoms, 162 k-points, 1,296-point k-mesh for the density of states): 29 s on 4 vCPUs (Intel Xeon).", "r²SCAN+SOC single point with density of states (10 atoms, 162 k-points, 1,296-point k-mesh for the density of states): 24 s on 16 vCPUs (Intel Xeon).", "Together these used 44 vCPU-minutes."]}}